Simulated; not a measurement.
{"formula": "ZnInGaO4", "space_group": "R3m", "property": "point defect", "of": {"defect": "Ag on In's site"}, "method": {"name": "HSE06 supercell at one k-point, with the atoms relaxed from where r²SCAN left them after a search in PBEsol, and corrected for its size, with r²SCAN's changes of energy in a larger supercell of 175 atoms", "program": "VASP 6.6.1, with our DFT code for the band gap and the permittivities, and pydefect 0.10.1 for the correction", "known_error": "Twelve levels of V to Ni in five semiconductors, none an oxide or halide, lay 0.2 eV too near the valence band on average and up to 0.75; those tests had no larger supercell, no relaxation in the hybrid and no 4d or 5d guest. This method failed a later check on impurities of many sorts, though it would have passed without the cases in Ge. It missed 11 of 52 measured levels, and we allowed at most a fifth. With each missed one put at a band edge, it was off by 17% of the gap on average, and a guess of mid-gap by 24%. That leaves out 54 more, which it hadn't settled or hadn't been run for. Of the 33 in hosts other than Ge it missed 2, and was off by 9%, against that guess's 24%."}, "notes": ["Charges from +2 to −4 were calculated, in a supercell of 63 atoms whose images lie 9.9 Å apart. There, at one mean-value k-point, away from Γ, VASP relaxed 37 defect structures with PBEsol, and then, with r²SCAN, the best at each charge that the defect held. A relaxation stops, often at its first step in the second functional, once it is predicted to gain under 4 meV more in the first or 8 meV in the second, and that gain is counted. One that runs out of steps may have up to 50 meV left. The size correction (after Kumagai and Oba) uses a static permittivity of 9.4 to 13.0 by axis.", "Each charge's spin was chosen at a k-point that splits degenerate levels, and in PBEsol unless another came close there, so a higher one may be the true one. Only the nearest neighbours are listed, so longer bonds may be left out.", "The remaining notes are on the crystal's structure and ground state.", "The gap of an oxide of Zn, Cd, In or tetravalent Sn in r²SCAN is often half the real one."], "caution": "Some of these results are doubtful; see the notes after them.", "values": {"host_band_gap_eV": 3.03, "stable_charges": [2, 1, 0, -1, -2], "transition_levels": [{"charges": "+2/+1", "above_valence_band_eV": 0.24, "below_conduction_band_eV": 2.79}, {"charges": "+1/0", "above_valence_band_eV": 0.74, "below_conduction_band_eV": 2.29}, {"charges": "0/-1", "above_valence_band_eV": 1.8, "below_conduction_band_eV": 1.23}, {"charges": "-1/-2", "above_valence_band_eV": 2.7, "below_conduction_band_eV": 0.33}], "capture_of_a_carrier": {"charge_before": -1, "captures": "hole", "zero_phonon_line_eV": 1.8, "relaxation_energy_eV": 0.87, "mean_phonon_energy_meV": 43, "huang_rhys_factor": 20.3, "classical_barrier_to_nonradiative_capture_eV": 0.25, "emission_peak_if_radiative_eV": 0.93, "emission_width_at_300_K_eV": 0.55}}, "structure": {"cell": {"a": 3.311, "c": 25.764}, "sites": [["Zn", "3a", 0, 0, 0], ["In", "3a", 0, 0, 0.2157], ["Ga", "3a", 0, 0, 0.4316], ["O", "3a", 0, 0, 0.0977], ["O", "3a", 0, 0, 0.3553], ["O", "3a", 0, 0, 0.5074], ["O", "3a", 0, 0, 0.9235]], "relaxed_in": "r²SCAN", "starting_structure": "a calculated one from the Materials Project"}, "ground_state": {"method": "r²SCAN", "program": "our DFT code", "energy_above_hull_meV_per_atom": 22, "magnetic_order": "none"}, "notes_on_the_results": {"notes": ["VASP then relaxed the perfect cell and five of the defect's structures in HSE06, on the same lattice. The perfect cell's atoms moved by up to 0.02 Å, which gained 0.02 eV, and the defect's structures were given the same moves beforehand. The valence-band top is the perfect cell's highest level, moved by r²SCAN's step from its k-point to the true top. The gap of 3.03 eV is HSE06's by our DFT code on r²SCAN's structure, plus the 0.02 eV by which relaxing widened it at the cell's k-point.", "With r²SCAN, VASP also relaxed the states that are stable or nearly so in a larger supercell, of 175 atoms whose images lie 12.8 Å apart, and corrected them likewise. That changed their energies by −0.09 eV at +2, −0.04 eV at +1, −0.02 eV at 0, 0.00 eV at −1 and −0.04 eV at −2. HSE06 wasn't run in that cell, and its energies at those charges are given the same changes.", "As the Fermi level rises through the gap, the defect's charge goes from +2 to +1, then 0, then −1, then −2. (+2/+1) lies 0.24 eV above the valence-band top and 2.79 eV below the conduction-band bottom. (+1/0) lies 0.74 eV above the valence-band top and 2.29 eV below the conduction-band bottom. (0/−1) lies 1.80 eV above the valence-band top and 1.23 eV below the conduction-band bottom. (−1/−2) lies 2.70 eV above the valence-band top and 0.33 eV below the conduction-band bottom.", "Counting from the valence-band top, the study from r²SCAN's energies, in HSE06's gap of 3.01 eV on r²SCAN's structure, has (+2/+1) at 0.58 eV; (+1/0) at 1.08 eV; (0/−1) at 2.11 eV; (−1/−2) at 2.93 eV.", "At a charge of −2, it has 6 O at 2.38 to 2.49 Å, where In had 6 O at 2.18 Å. At a charge of −1, with one unpaired electron and 51% of the atoms' spin on one Ag, it has 6 O at 2.18 to 2.45 Å, where In had 6 O at 2.18 Å. At a charge of 0, with two unpaired electrons and 39% of the atoms' spin on one Ag, it has 6 O at 2.19 Å, where In had 6 O at 2.18 Å. At a charge of +1, with one unpaired electron and 79% of the atoms' spin on one Ag and two O, it has 6 O at 2.04 to 2.23 Å, where In had 6 O at 2.18 Å. At a charge of +2, it has 6 O at 2.02 Å, where In had 6 O at 2.18 Å.", "The defect's own relaxation in HSE06 gained 0.06 eV at +2, 0.03 eV at +1, 0.01 eV at 0, 0.01 eV at −1 and 0.01 eV at −2.", "At a charge of −1 the defect can capture a hole from the valence-band top, which frees 1.80 eV. The atoms then move, by 2.0 amu^½ Å in mass-weighted distance, and give 0.87 eV to phonons, so the emission peaks at 0.93 eV. Of that relaxation, 0.31 eV is the correction for the cell's size, mostly for the ions' polarisation beyond it. The motion and its forces are only those within the cell. By the forces that set off that motion, the phonons' mean energy is 43 meV, and so the Huang–Rhys factor is 20. That makes the band 0.45 eV wide at half its height in the cold, and 0.55 eV at 300 K. The two states' parabolas cross 0.25 eV up, which is the classical barrier to capture without light. Any error in HSE06's gap passes into these energies. Stiff modes rule the phonons' mean energy, so the Huang–Rhys factor is a lower bound. This isn't the light of a transition within Ag's own d or f shells, which wasn't calculated. In our one test, HSE06 put the emission of C in GaN 0.6 eV too low.", "Where Ag has a partly filled d or f shell, its levels are less sure, since its starting structures and spins come from semilocal functionals, and a hybrid too can misplace such a shell. That near the valence-band top, and at so high a charge, (+2/+1) may not lie in the gap at all, given the error of the correction for the cell's size.", "HSE06 often makes so wide a gap too narrow, by a few tenths of an eV or, in the widest, by over 2 eV, so levels may lie further from one edge or both than is given, and one just inside the true gap may be missed.", "The functionals r²SCAN, HSE06 and DD-RSH-CAM agree that this defect can turn positive (a donor level) or negative (an acceptor level), and that it is stable at a charge of +2, +1, 0, −1 and −2. A level counts here however deep it is, and needn't dope the crystal. Of the levels that can be compared, (−1/−2) differs most: r²SCAN, HSE06 and DD-RSH-CAM put it 97%, 89% and 79% of the way up their gaps, and differ by 18% of the gap. These results aren't independent: each hybrid starts from r²SCAN's structures and spins and tries no other charge, and r²SCAN takes HSE06's band edges.", "Across a series of dopants on In's site in this crystal, r²SCAN, HSE06 and DD-RSH-CAM only partly agree on the trend of the levels that all three give as values. Among 10 dopants, 23 pairs of those levels have the same charges and lie at least 5% of the gap apart in some functional, and all three put 18 of these pairs in the same order. That leaves out any level that one of them doesn't settle, on which they may agree less. On whether a dopant can turn positive, negative, both or neither anywhere in the gap, they agree for 10 of the 11 whose stable charges all three give."]}, "run_times": {"this_property": ["Our DFT code, r²SCAN single point (7 atoms, 121 k-points): 4 s on 4 vCPUs (AMD EPYC).", "Our DFT code, HSE06 single point with band energies (7 atoms, 121 k-points, bands at 3 k-points): 31 s on 16 vCPUs (AMD EPYC).", "Our DFT code, r²SCAN single point with band energies (7 atoms, 432 k-points, bands at 4 k-points): 5 s on 4 vCPUs (AMD EPYC).", "Our DFT code, r²SCAN DFPT Γ-point phonons, permittivity and Born charges with their ground state (7 atoms, 256 k-points, further k-points of its own for the field's response): 15 s on 16 vCPUs (AMD EPYC).", "pydefect, finite-size charge corrections, 40 runs: 1 to 4 s each on 4 vCPUs (AMD EPYC), summing to 1.7 min.", "Its runs, timed or not, include those on the perfect crystal, and the semilocal search for the defect's structures."]}}